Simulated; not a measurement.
{"formula": "La2Pd4ZnGe3", "space_group": "P-4m2", "property": "Bader charges", "method": {"name": "r²SCAN, with Bader's analysis of the density", "program": "our DFT code", "known_error": "In our tests on over 100 crystals, our DFT code's and VASP's mean charges of an element differed by 0.01 e in the median, and by about 0.3 e at most, in perchlorates, where our DFT code's match a calculation with all the electrons."}, "notes": ["Sites are numbered by element in the order of the structure's list, and are given only where an element's atoms differ by 0.05 e or more.", "A Bader charge is not an oxidation state: in a salt it's usually smaller, and in an alloy it also counts how the atoms share the space.", "Our own script averages the atoms' charges, and gives any maximum of the density on a bond between two like atoms of a non-metal or metalloid to those atoms.", "Electrons between the atoms, as in an electride, count as an atom's unless the density has a maximum there."], "structure": {"cell": {"a": 4.378, "c": 10.109}, "sites": [["La", "2g", 0, 0.5, 0.2508], ["Pd", "1a", 0, 0, 0], ["Pd", "1b", 0.5, 0.5, 0], ["Pd", "2g", 0, 0.5, 0.6249], ["Zn", "1c", 0.5, 0.5, 0.5], ["Ge", "1d", 0, 0, 0.5], ["Ge", "2g", 0, 0.5, 0.8709]], "relaxed_in": "r²SCAN", "starting_structure": "a calculated one from the Alexandria database"}, "values": {"mean_charges_e": {"La": 1.61, "Pd": -0.77, "Zn": 0.23, "Ge": -0.13}, "charges_of_unlike_sites_e": {"Pd1": -0.61, "Pd2": -0.63, "Pd3": -0.91, "Ge1": -0.17, "Ge2": -0.1}, "mean_basin_volumes_Å3": {"La": 21.8, "Pd": 20.5, "Zn": 14.4, "Ge": 18.0}}, "ground_state": {"method": "r²SCAN", "program": "our DFT code", "energy_above_hull_meV_per_atom": 14, "magnetic_order": "none"}, "run_times": {"this_property": ["Our DFT code, r²SCAN single point with Bader charges (10 atoms, 486 k-points): 49 s on 4 vCPUs (AMD EPYC)."]}}